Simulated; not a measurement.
{"formula": "AcMgPuO6", "space_group": "P312", "property": "magnetic ground state among collinear orders", "method": {"name": "r²SCAN", "program": "dft", "known_error": "On compounds of Ce, Yb and the actinides in our tests, it told rightly whether a magnet has a net moment or is an antiferromagnet in 29 of 41, and gave moments to 30 of 43 that have no magnetic order."}, "notes": ["The moments are spins alone, and a site's is that within a sphere whose radius is about 0.4 of its atom's shortest bond.", "The values with spin–orbit coupling rest on a further run, with no atom moved and the spins started along c. All the others leave it out. A small change in an actinide's spin doesn't show that the coupling matters little.", "A partly filled 5f shell has several states in r²SCAN, and a calculation can end in one that is up to 0.1 eV per atom above the lowest, with another gap and another ranking of the magnetic orders.", "The moments on plutonium are the spins alone, without the orbital moment, which opposes the spin and is usually as large or larger. The real moments on plutonium, and their order, may be quite different, or they may vanish.", "r²SCAN puts the filled 5f levels of plutonium too high and the empty ones too low, so the real gap may be much wider than r²SCAN's, as it was by 1.5 to 2 eV in our tests of three dioxides.", "With spin–orbit coupling a gap in r²SCAN is usually too narrow, so it needn't be nearer the real one than the gap without."], "caution": "Some of these results are doubtful; see the notes after them.", "values": {"magnetic_order": "ferromagnetic", "kind_of_order_is_decided_in_this_method": false, "net_moment_μB_per_formula_unit": 1.0, "magnetisation_T": 0.086, "site_moments_μB": {"Pu": 1.17, "O": -0.06}, "with_spin_orbit": {"sizes_of_spin_moments_μB": {"Pu": 1.07}, "net_spin_moment_μB_per_formula_unit": 0.97}, "without_it_on_the_same_k_points": {"sizes_of_spin_moments_μB": {"Pu": 1.17}, "net_spin_moment_μB_per_formula_unit": 1.0}, "list_of_orders": [{"order": "spins opposed in 1/4 of the Pu–Pu pairs at 5.39 Å", "energy_meV_per_magnetic_atom": -0.1}, {"order": "parallel spins", "energy_meV_per_magnetic_atom": 0}, {"order": "spins opposed in 3/4 of the Pu–Pu pairs at 5.39 Å", "energy_meV_per_magnetic_atom": 0.0}, {"order": "spins opposed in half of the Pu–Pu pairs at 5.39 Å", "energy_meV_per_magnetic_atom": 0.1}]}, "structure": {"cell": {"a": 5.389, "c": 5.377}, "sites": [["Mg", "1a", 0, 0, 0], ["Ac", "1d", "1/3", "2/3", 0.5], ["Pu", "1e", "2/3", "1/3", 0], ["O", "6l", 0.3466, 0.0401, 0.2077]], "relaxed_in": "r²SCAN", "starting_structure": "a calculated one from the Alexandria database"}, "ground_state": {"method": "r²SCAN", "program": "dft", "energy_above_hull_meV_per_atom": 4}, "notes_on_the_results": {"notes": ["By their coarse meshes of k-points, the list's energies can be several meV off.", "The lowest orders that were compared lie within 1 meV per magnetic atom of each other, so in this method the crystal would order only below about 10 K, if at all, unless other pairs of spins couple more strongly.", "The magnetic order is undecided, since the lowest states are too close to rank with confidence. One of them has opposed spins and no net moment, and the values are for another.", "No state is clearly lower than this one, of those found from five collinear starts. The list's distances and energies, per Pu, are from rougher runs with fewer k-points, on the structure relaxed from parallel spins. With the full k-points, and relaxed only where that promised a gain, the best other state lies 0.1 meV per Pu lower. That is so slight that parallel spins are shown by convention. The gap depends on the order: in r²SCAN and on the same k-points, another state, with opposed spins and no net moment, has a gap that is 0.06 eV wider. The list leaves out the state without moments, which lies at +677."]}}